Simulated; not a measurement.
{"material": "I4/m Ti₄O₅(100) on P4/mmm TaRu(110)", "family": "joints between two conductors", "design": {"substrate": "TaRu", "film": "Ti4O5", "fit": 1}, "method": "One abrupt interface between two stoichiometric slabs in vacuum, at 0 K, with the film strained to the substrate. Indices are on the axes of each space group's standard setting. Each crystal was relaxed beforehand in r²SCAN+rVV10 in VASP. The learned potential PET-MAD ranked its faces and endings, and with D3 chose the arrangement, and but for magnetic metals and some other magnets set the film's thinning and inner displacements and each slab's far face, which DFT holds as they are. r²SCAN+rVV10 in our DFT code (PAW, 480 eV, dipole correction) relaxed up to 6 Å on each side of the interface, and the same atoms of each slab alone, for up to three pairs of endings. The values are those of the pair with the highest work of separation less the cost of its two cuts, which is the potential's less what the bare slabs gain in DFT.", "check_against_measurements": {"summary": "The works were compared with published values for 30 pairs. The 6 pairs of solid elements, whose values rest on estimated surface energies, were 0.27 J/m² off (root mean square), but the 24 of a metal on a carbide, nitride or boride, mostly measured as liquid drops and then raised by 28% (the median by which the solid metals' calculated surface energies exceed their liquids' measured surface tensions), were 1.3 J/m² too high on average, and their differences hardly beat predicting none (1.15 against 1.26 J/m²). The work functions of 41 faces, nearly all of elements, were 0.31 eV off, and 0.11 eV too low on average. Works between other compounds, and the distance, are unchecked. About a fifth of the library was added after this comparison: most of its magnets, ordered alloys and semimetals, every crystal of over 24 atoms, and those with Pr, Nd or a noble gas.", "properties": {"work of separation": {"bar": "missed, with an error in a change of 1.18 J/m², against a bar of 0.45 and 1.44 for predicting no change", "least_change_taken_as_resolved": "1.45 J/m²"}, "contact potential": {"bar": "missed, with an error in a change of 0.41 eV, against a bar of 0.30 and 0.82 for predicting no change", "least_change_taken_as_resolved": "0.45 eV"}}}, "warnings": ["Nothing tests how far the two crystals would react in time, or whether this interface could be grown. Other faces, endings or oxygen contents can give very different values."], "substrate": {"formula": "TaRu", "space_group": "P4/mmm", "lattice_lengths_A": [3.042, 3.042, 3.378], "face": "(110)", "cells_in_the_ending": 1, "outer_planes_before_relaxing": "TaRu, TaRu at 2.2 Å", "on_the_relaxed_bare_face": "each element's outermost atom lies at a depth of 0.0 Å for Ta and 0.2 Å for Ru", "bare_work_function_eV": 4.79}, "film": {"formula": "Ti4O5", "space_group": "I4/m", "lattice_lengths_A": [6.59, 6.59, 4.143], "face": "(100)", "cells_in_the_ending": 1, "outer_planes_before_relaxing": "TiO, TiO at 0.7 Å, TiO at 1.4 Å, TiO at 2.0 Å", "on_the_relaxed_bare_face": "each element's outermost atom lies at a depth of 0.0 Å for O and 0.3 Å for Ti", "note": "The lattice lengths are the unstrained crystal's, and the bare levels the strained film's.", "bare_work_function_eV": 2.61}, "fit": "1 cell of Ti₄O₅(100) on 2 of TaRu(110), with [001] along [1-10], in 29.1 Å² and 60 atoms; the film is strained by +3.8% and +2.5% in the plane and −2.6% along its normal", "values": {"work_of_separation_J_per_m2": 3.84, "shortest_distance_across_A": 2.09, "contact_potential_eV": -2.18}, "standard_errors": {}, "definitions": {"work_of_separation_J_per_m2": "The energy to part the interface into two relaxed slabs, with the film still strained.", "shortest_distance_across_A": "The shortest distance between an atom of the substrate and one of the film.", "contact_potential_eV": "The film's work function less the substrate's, on the bare faces that join."}, "search": ["the learned potential PET-MAD, with D3's dispersion, relaxed 30 placings of 3 pairs of endings, and has a work of separation of 4.14 J/m² for this one", "TaRu ends, before relaxing and in one cell of its face, in TaRu, TaRu at 2.2 Å", "Ti₄O₅ ends, before relaxing and in one cell of its face, in TiO, TiO at 0.7 Å, TiO at 1.4 Å, TiO at 2.0 Å"], "other_endings": ["in the same DFT with Ti₄O₅ ending in TiO, TiO at 0.8 Å, O at 1.4 Å, TiO at 2.1 Å, which ranks 0.86 J/m² behind: contact potential −2.24 eV and work of separation 3.08 J/m², with a bare work function of 2.54 eV for Ti₄O₅ and O–Ta nearest across (its joined cell's furthest atom, of Ti, moved 0.38 Å; less sure, for a slab that may have changed form)", "in the same DFT with Ti₄O₅ ending in O, TiO at 0.7 Å, TiO at 1.3 Å, TiO at 2.0 Å, which ranks 1.27 J/m² behind: contact potential −1.22 eV and work of separation 2.60 J/m², with a bare work function of 3.57 eV for Ti₄O₅ and O–Ta nearest across (its joined cell's furthest atom, of O, moved 0.62 Å)"], "bonding": "shortest distance across 2.09 Å (O–Ta, the film's atom first); contacts within 1.17 times their covalent radii and 0.7 Å of both atoms' shortest: O–Ta 3.4 per nm² at 2.09 Å, Ti–Ru 20.6 per nm² at 2.50–3.26 Å, Ti–Ta 10.3 per nm² at 2.79–3.19 Å", "structure": {"cell_A": [[0.0, 4.302, 0.0], [-6.756, 0.0, 0.0], [0.0, 0.0, 38.4]], "symbols": "Ta Ru Ta Ru Ta Ru Ta Ru Ta Ru Ta Ru Ta Ru Ta Ru Ta Ru Ta Ru Ta Ru Ta Ru O O Ti O Ti Ti O Ti O O O Ti O Ti Ti O Ti O O O Ti O Ti Ti O Ti O O O Ti O Ti Ti O Ti O", "substrate_atoms": 24, "positions_from_the_learned_potential_A": [[-3.37, 2.15, 7.02], [-1.68, 4.3, 7.22], [-3.38, 4.3, 9.19], [-1.7, 2.15, 9.31], [-3.38, 2.15, 11.41], [-1.69, 0.0, 11.42], [-3.38, 0.0, 13.45], [-1.6, 2.15, 13.51], [-3.4, 2.16, 15.62], [-1.89, 0.0, 15.62], [-3.29, 0.0, 17.97], [-1.92, 2.15, 17.7], [-6.75, 2.15, 7.02], [-5.06, 4.3, 7.22], [-0.0, 4.3, 9.19], [-5.07, 2.15, 9.31], [-6.76, 2.15, 11.41], [-5.07, 0.0, 11.42], [-0.0, 0.0, 13.76], [-5.15, 2.15, 13.54], [-6.74, 2.15, 15.83], [-4.85, 0.0, 15.7], [-0.0, 0.0, 17.61], [-4.84, 2.15, 17.81], [-3.02, 2.25, 31.38], [-4.97, 0.09, 30.86], [-4.73, 2.16, 30.77], [-0.04, 2.23, 30.43], [-0.09, 0.04, 30.07], [-1.98, 2.29, 29.83], [-2.12, 0.13, 29.69], [-4.11, 0.2, 28.98], [-3.99, 2.31, 28.98], [-6.04, 0.12, 28.34], [-1.45, 2.18, 27.76], [-1.24, 0.01, 27.76], [-3.22, 4.27, 27.08], [-3.44, 2.06, 26.99], [-5.2, 0.22, 26.51], [-5.41, 2.32, 26.43], [-0.68, 2.34, 25.79], [-0.47, 0.14, 25.82], [-2.6, 2.22, 25.17], [-4.74, 4.29, 24.52], [-4.53, 2.1, 24.54], [-6.53, 2.09, 23.91], [-0.0, 4.19, 23.82], [-1.77, 2.34, 23.34], [-2.0, 0.16, 23.32], [-3.94, 0.08, 22.6], [-3.73, 2.22, 22.58], [-5.88, 4.3, 22.02], [-1.29, 2.12, 21.29], [-1.1, 4.23, 21.46], [-3.06, 4.3, 20.63], [-3.23, 2.16, 20.36], [-5.1, 0.0, 20.13], [-5.2, 2.15, 20.25], [-0.3, 2.16, 19.5], [-0.29, 4.3, 19.65]], "relaxed_positions_A": [[-3.37, 2.15, 7.02], [-1.68, 4.3, 7.22], [-3.38, 4.3, 9.19], [-1.7, 2.15, 9.31], [-3.38, 2.15, 11.41], [-1.69, 0.0, 11.42], [-3.38, -0.0, 13.49], [-1.67, 2.15, 13.54], [-3.42, 2.15, 15.67], [-1.86, -0.0, 15.68], [-3.37, -0.0, 18.0], [-1.95, 2.15, 17.81], [-6.75, 2.15, 7.02], [-5.06, 4.3, 7.22], [-0.0, 4.3, 9.19], [-5.07, 2.15, 9.31], [-6.76, 2.15, 11.41], [-5.07, 0.0, 11.42], [-0.02, 0.0, 13.72], [-5.11, 2.15, 13.56], [-6.78, 2.15, 15.82], [-4.9, -0.0, 15.7], [-0.03, -0.0, 17.7], [-4.9, 2.15, 17.79], [-2.95, 2.23, 31.56], [-4.89, 0.06, 31.05], [-4.65, 2.14, 30.96], [0.04, 2.2, 30.61], [-0.02, 0.02, 30.26], [-1.9, 2.26, 30.02], [-2.04, 0.1, 29.88], [-4.04, 0.17, 29.17], [-3.91, 2.29, 29.17], [-5.96, 0.09, 28.53], [-1.37, 2.16, 27.94], [-1.16, -0.01, 27.95], [-3.15, 4.24, 27.27], [-3.36, 2.03, 27.18], [-5.12, 0.2, 26.7], [-5.33, 2.29, 26.62], [-0.6, 2.31, 25.97], [-0.39, 0.12, 26.01], [-2.52, 2.2, 25.36], [-4.67, 4.27, 24.7], [-4.44, 2.1, 24.72], [-6.48, 2.09, 24.11], [0.05, 4.19, 23.98], [-1.74, 2.32, 23.49], [-1.95, 0.14, 23.48], [-3.89, 0.05, 22.81], [-3.67, 2.2, 22.77], [-5.81, 4.32, 22.18], [-1.3, 2.15, 21.41], [-1.04, 4.27, 21.62], [-3.06, 4.3, 20.92], [-3.2, 2.15, 20.35], [-5.07, -0.01, 20.22], [-5.17, 2.15, 20.51], [-0.23, 2.15, 19.62], [-0.27, 4.29, 19.78]], "largest_force_eV_per_A": 0.061}, "run_times": ["structure search with the learned potential PET-MAD and D3 (60 atoms): 112 s on 16 vCPUs (AMD EPYC).", "r²SCAN+rVV10 relaxation of a slab in our DFT code, 7 runs (24 to 60 atoms): 87 to 399 s each on 16 vCPUs (Intel Xeon).", "r²SCAN+rVV10 single point of a slab in our DFT code, 7 runs (24 to 60 atoms): 51 to 207 s each on 16 vCPUs (Intel Xeon)."]}